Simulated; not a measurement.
{"formula": "Ta2RhSe6", "space_group": "C2/m", "property": "orbital make-up of the electronic states", "method": {"name": "r²SCAN+rVV10, with Löwdin's projections of the states", "program": "our DFT code", "known_error": "In our tests on 61 crystals, our DFT code and VASP agreed within 0.05 eV on a centre and 1 point on a share nine times in ten, but another choice of orbitals often changes a share by 10 to 60% of itself, and typically moves a centre by 0.1 eV, or by 0.3 for an early metal's d and 0.7 for a metal's p."}, "notes": ["Our DFT code projects the states on free atoms' orbitals, made orthogonal by Löwdin's method, and our own script averages over energy, so counts and shares are approximate.", "A shell's centre is the mean energy of the middle 80% of its filled states, over all its element's atoms, and its marks are the means around their 10% and 90% points. Its count includes its share of the bonds, so a formally empty shell has one too.", "Energies are from the Fermi level, and states are counted down to −12 eV, or −17 for Ta 5d and Se 4p. A shell may have gaps between its marks, so its centre is a mean and needn't be a level. Weight in a distant band can pull a mark far out, and the centre too.", "Densities of states are of both spins, and are converged to about 5%, except beside narrow peaks and in dips. Those at the Fermi level are averaged over about 0.1 eV, so beside a steep edge they take in its tail.", "The rest of the states lies in shells that aren't named, such as most elements' outer s, or in no orbital, as between the atoms. Most metals' empty p shells aren't projected on, so their neighbours' counts and shares take in part of that weight.", "These states are calculated without spin–orbit coupling, which would split Se 4p and Ta 5d."], "structure": {"cell": {"a": 12.732, "b": 3.323, "c": 10.483, "beta": 117.08}, "sites": [["Rh", "2a", 0, 0, 0], ["Ta", "4i", 0.3226, 0, 0.7116], ["Se", "4i", 0.0049, 0, 0.2356], ["Se", "4i", 0.2144, 0, 0.1232], ["Se", "4i", 0.3391, 0, 0.4603]], "relaxed_in": "r²SCAN+rVV10", "starting_structure": "a calculated one from the Alexandria database"}, "values": {"filled_shells": {"Rh 4d": {"electrons_per_atom": 8.1, "centre_eV": -2.07, "lower_mark_eV": -4.5, "upper_mark_eV": -0.6}, "Ta 5d": {"electrons_per_atom": 3.8, "centre_eV": null, "lower_mark_eV": null, "upper_mark_eV": -0.8}, "Se 4p": {"electrons_per_atom": 4.3, "centre_eV": -3.08, "lower_mark_eV": -5.4, "upper_mark_eV": -0.8}}, "states_at_the_fermi_level_per_eV_per_atom": 0.27, "mean_states_per_eV_per_atom_in_ranges_from_the_fermi_level": {"−1.5 to 0 eV": 0.82, "−0.3 to 0 eV": 0.38, "0 to 0.3 eV": 0.26, "0 to 1.5 eV": 0.21}, "shares_at_the_fermi_level_percent": {"Se 4p": 43, "Rh 4d": 26, "Ta 5d": 25, "the rest": 5}, "states_at_the_fermi_level_per_eV_per_atom_of_its_element": {"Rh 4d": 0.63, "Ta 5d": 0.3, "Se 4p": 0.17}}, "ground_state": {"method": "r²SCAN+rVV10", "program": "our DFT code", "energy_above_hull_meV_per_atom": 80, "magnetic_order": "none"}, "notes_on_the_results": {"notes": ["Part of Ta 5d lies far down, among the s bands, which pull its lower mark down to −9.4 eV, and can pull its centre too, which comes out at −3.16 eV, so neither is given as a value.", "Within 1.5 eV of the Fermi level the density of states, per eV and atom and averaged over about 0.1 eV, is highest (1.28) at −0.70 eV. Within 1.5 eV of the Fermi level it is lowest (0.10) at +0.55 eV."]}, "run_times": {"this_property": ["Our DFT code, r²SCAN+rVV10 single point with density of states (9 atoms, 11×11×11 k-mesh, 21×21×21 k-mesh for the density of states): 1.8 min on 16 vCPUs (AMD EPYC)."]}}